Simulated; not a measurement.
{"step": "Mo(CH2CHCH2)Cp(CO)2* → Mo(cyclo[CCHCHCHCH])(CH2CHCH2)(CO)2* + H*", "covered_by": "(Cp)*, 2 in the cell, or 1.1 a nm²", "abbreviations": {"Cp": "cyclopentadienyl, C5H5"}, "face": "Mo(110)", "about": "Part of a network of reactions for the thermal atomic layer deposition of Mo on itself. The slab was cut from the crystal at rev-vdW-DF2's lattice (a = 3.149 Å), and is 6.7 Å thick, with its lowest 50% of atoms held. In rev-vdW-DF2's tests of this slab with Cl, CO and an adatom, a finer k-mesh than the energies' moved an energy of adsorption by up to 0.03 eV (1.5%), a wider cell (where the site was the same) by 0.02 eV (0.8%), and more held layers by 0.02 eV (0.9%), where the percentages are of those energies' mean size. ", "method": "Plane-wave PAW DFT in our DFT code. rev-vdW-DF2 made the structures and vibrations, from starts that learned potentials proposed, and r²SCAN+rVV10, optB88-vdW and RPBE are single points on those structures. optB88-vdW is close kin to rev-vdW-DF2, so their agreement shows little. RPBE has no dispersion, so it binds large fragments too weakly, to the slab and to each other. A star marks what is adsorbed. Energies are electronic, with no zero-point energy unless they say so. PET-MAD ran with D3 dispersion. The slab is Mo100, with its lowest 50 atoms held, in a cell of 1.75 nm² by 25 Å, with a dipole correction. Its k-mesh is 2×2 shifted for structures and 3×3 for energies, which are extrapolated from a Gaussian smearing of 0.2 eV. Each energy had a search for lower electronic states. rev-vdW-DF2's also tested for a magnet, and the other methods have spin only where it found one. In a bond or a structure the slab's atoms are marked (s) and the layer's (l), and z is from the slab's highest atom under the layer alone. Atoms count as bonded within 1.22 times the sum of their covalent radii plus 0.1 Å, and hollows of different stacking aren't told apart. Wavenumbers are with the slab held still, so by the reduced mass the stretch of a bond to one of its atoms is too low, by up to about half where that atom is much the lighter. The layer is held still too, so the stretch of a heavy atom's bond to one of its light atoms can be several times too low. The layer's copies are spectators, and whatever the equation names is added to them. Every structure has that same count, which stay whole on the slab but are arranged anew, and its energy is taken against the layer alone, as its own search arranged it, which needn't be the lowest way. What is added can squeeze the spectators into the rest of a small cell, which can cost more than on a wide face at this coverage. Only a metal atom that is added, bare or in a complex, may bond to spectators, and not if one of its ligands is their like. Any other bond to one counts as another species, and so as another step. Whether such a layer would form, or last at a process's temperature, isn't tested here. Each reactant and product is at its lowest found, in a cell of its own with the whole layer. But Mo(CH2CHCH2)Cp(CO)2* was sought by landing the free molecule, so a lower form may lie behind a barrier. A path may pass through such a form, and the values still count from the given one.", "the_layer_alone_in_rev-vdW-DF2": {"copies_by_their_bonds": {"C to 1 Mo; C to 2 Mo (×4)": 2}}, "search": "The learned potential PET-MAD began 18 scans and 40 guesses with the bonds half made, tried tops in 112 further arrangements of the spectators, and refined the lowest. DFT tried 1 of its lowest paths, and a lower one may exist. Moves between sites, of the spectators too, are taken to be faster than the step.", "known_errors": ["Against 15 barriers of small molecules on Ru, Rh, Ir and NiAl, derived from measurements (three are those of functionals that match molecular beams, one of them RPBE), the mean absolute error was 0.41 eV (46% of the mean size) in rev-vdW-DF2, 0.50 (55%) in r²SCAN+rVV10, 0.35 (39%) in optB88-vdW and 0.16 (18%) in RPBE. On average rev-vdW-DF2 put the 7 from the gas 0.56 eV (77%) too low, the 5 splittings on the surface 0.29 eV (31%) too low and the 3 recombinations 0.28 eV (22%) too high. In rev-vdW-DF2, 29 differences between them of over 0.2 eV (0.87 on average) were 58% off, and 86% had the right sign. So rev-vdW-DF2 missed our pass mark (0.2 eV and 25%, with differences under 50% off and 85% right in sign). RPBE met it. Trends between faces are barely tested. No measured case had a halogen, a precursor or a large ligand, or was on Mo or a silicide.", "In all 26 whole reactions that were checked against tabulated enthalpies (of metal halides, carbonyls and RuO₄), all four methods put the way from the gaseous precursor to the film too far uphill, by a mean 1.6 to 1.9 eV a molecule (47% to 57% of the mean size). Their spread doesn't show this error, and how it's shared among the steps is unknown.", "That check is of clean faces. Among spectators only two values were checked, water's binding among O on Ru and CO's barrier to burning among O on Rh (with 0.44 of a layer, against the measured 0.5), and the mean absolute error was 0.18 eV (20% of the mean size) in rev-vdW-DF2, 0.33 (37%) in r²SCAN+rVV10, 0.18 (21%) in optB88-vdW and 0.27 (30%) in RPBE. These are too few for a pass.", "A lower arrangement may exist. A fragment that is no step's reactant has seldom had such a start.", "Of 161 random states and tops on covered faces, a search twice as long from another seed found one lower by over 0.1 eV for 29 (18%), by 1.12 eV at most, and only a higher one for 25. It found one for 1 of the 2 that had none.", "In 14 random cases with no spin in the narrower cells, VASP's r²SCAN+rVV10 gave the saddles' heights over their two ends within 0.008 eV of this program's on average (1.0% of their mean size), and 0.04 eV at worst."], "outcome": "The top is a saddle that was converged on DFT's forces, with a negative curvature along its mode. DFT relaxations from its two sides gave the structures before and after it. Those could stop at 0.05 eV/Å, so either may be a shelf and no true minimum.", "top_above_the_reactants_eV": {"covered": {"rev-vdW-DF2": 0.83, "r²SCAN+rVV10": 0.96, "optB88-vdW": 0.93, "RPBE": 1.2, "range": "0.37 eV, 38% of their mean size (0.13 eV without RPBE)"}, "clean": {"rev-vdW-DF2": 0.95, "r²SCAN+rVV10": 1.1, "optB88-vdW": 1.05, "RPBE": 1.28}}, "top_above_the_free_molecule_eV": {"covered": {"rev-vdW-DF2": -4.3, "r²SCAN+rVV10": -4.75, "optB88-vdW": -3.9, "RPBE": -0.95, "range": "3.80 eV, 109% of their mean size (0.85 eV without RPBE)", "signs": "agree"}, "clean": {"rev-vdW-DF2": -4.22, "r²SCAN+rVV10": -4.65, "optB88-vdW": -3.81, "RPBE": -1.05}}, "rise_of_the_top_from_the_clean_face_eV": {"rev-vdW-DF2": -0.08, "r²SCAN+rVV10": -0.1, "optB88-vdW": -0.09, "RPBE": 0.1, "range": "0.20 eV, of values near zero (0.02 eV without RPBE)", "signs": "differ, but only by RPBE's"}, "entrance": "PET-MAD pressed the molecule through the layer onto the slab and lifted it off in several ways, and DFT relaxed only the highest point of the lowest one or two, with the height of its centre held and springs that keep its bonds from stretching far, which can raise it. A point whose layer then moved by over 0.8 Å is passed over, so the easiest way in may be lower. It lay 4.1 Å from the slab, and at -0.35 eV against the free molecule in rev-vdW-DF2. So no clear barrier over the gas was seen, but the potential may hide one further in.", "rates": {"about": "By transition-state theory, at kT/h over the highest in free energy of the top and the two sides, with no tunnelling, diffusion or count of equivalent paths. Where two fragments meet, a constant is per site, and is to be multiplied by both coverages. The adsorbate's atoms vibrate harmonically on a rigid slab, with imaginary modes and those under 50 cm⁻¹ raised to that, which understates the entropy of what is loosely bound. They leave out the layer's own vibrations and the entropy of its arrangements. The products apart have no energy here, so no rise to them is counted.", "°C": [200, 300, 400], "forward": {"rev-vdW-DF2_zero_point_change_to_the_top_eV": -0.18, "rev-vdW-DF2_prefactor_over_the_top_at_300_°C_per_s": "1.7e+12", "log10_rate_constant_per_s": {"rev-vdW-DF2": [5.3, 6.6, 7.5], "r²SCAN+rVV10": [3.9, 5.4, 6.5], "optB88-vdW": [4.2, 5.7, 6.7], "RPBE": [1.3, 3.3, 4.7], "range": [4.0, 3.3, 2.8], "range_without_RPBE": [1.4, 1.2, 1.0]}}, "from_the_gas": {"about": "Of an ideal gas that is trapped at every collision, and then either leaves or takes this step, on 15 sites a nm². It assumes a free way to where the path begins, which may be a ready hole in the layer, so the real chance may be orders of magnitude lower.", "collisions_per_site_and_s_at_10_Pa": [5000.0, 4600.0, 4200.0], "log10_chance_per_collision_if_the_way_in_is_free": {"rev-vdW-DF2": [0.0, 0.0, 0.0], "r²SCAN+rVV10": [0.0, 0.0, 0.0], "optB88-vdW": [0.0, 0.0, 0.0], "RPBE": [0.0, 0.0, 0.0], "range": [0.0, 0.0, 0.0], "range_without_RPBE": [0.0, 0.0, 0.0]}}}, "in_rev-vdW-DF2": {"apart": {"Mo(CH2CHCH2)Cp(CO)2*": "Mo to 4 Mo; C to 3 Mo (×3); H to 1 Mo; C to 1 Mo; C to 2 Mo; O to 1 Mo; O to 2 Mo"}, "along_the_path": {"before": {"eV_against_the_top_on_the_structures_mesh": -0.71, "parting_C14–H15_Å": 1.09, "bonded": "Mo to 4 Mo; C to 2 Mo (×3); H to 1 Mo; C to 3 Mo (×2); O to 1 Mo (×2)"}, "top": {"eV_against_the_top_on_the_structures_mesh": 0.0, "parting_C14–H15_Å": 1.44, "bonded": "Mo to 4 Mo; C to 2 Mo (×3); H to 1 Mo (×2); C to 1 Mo; C to 3 Mo (×2); O to 1 Mo (×2)"}, "after": {"eV_against_the_top_on_the_structures_mesh": -0.99, "parting_C14–H15_Å": 2.95, "bonded": "Mo to 4 Mo; C to 2 Mo (×4); H to 1 Mo; H to 3 Mo; C to 3 Mo (×2); O to 1 Mo (×2)"}}, "at_the_top": {"bonds_to_the_slab_Å": {"Mo1–Mo(s)": [2.55, 2.84, 2.86, 3.17], "C2–Mo(s)": [2.28, 2.36], "H3–Mo(s)": [2.1], "C5–Mo(s)": [2.44, 2.46], "C7–Mo(s)": [2.22, 2.52], "C14–Mo(s)": [2.27], "H15–Mo(s)": [1.82], "C20–Mo(s)": [2.09, 2.23, 2.32], "O21–Mo(s)": [2.11], "C22–Mo(s)": [2.12, 2.19, 2.23], "O23–Mo(s)": [2.13]}, "own_bonds_Å": {"Mo1–C5": 2.54, "C2–C5": 1.47, "Mo1–H6": 2.06, "C5–H6": 1.15, "C5–C7": 1.5, "Mo1–C10": 2.27, "Mo1–C12": 2.27, "C10–C12": 1.44, "Mo1–C14": 2.39, "C12–C14": 1.46, "Mo1–C16": 2.36, "C14–C16": 1.45, "Mo1–C18": 2.32, "C10–C18": 1.43, "C16–C18": 1.42, "Mo1–C20": 2.27, "C20–O21": 1.32, "Mo1–C22": 2.27, "C22–O23": 1.33}, "bader_charge_e": -3.26, "bader_charges_e": {"Mo1": 0.96, "C2": -0.36, "C5": -0.27, "C7": -0.34, "C10": -0.15, "C12": -0.19, "C14": -0.32, "C16": -0.11, "C18": -0.14, "C20": -0.13, "O21": -1.08, "C22": -0.21, "O23": -1.08}, "work_function_eV": {"the_layer_alone": 4.06, "with_it": 3.69}, "wavenumbers_cm-1": "830i 77 111 134 166 174 178 185 211 213 233 277 295 309 317 334 339 345 359 368 410 412 435 460 469 487 508 526 569 591 632 673 758 791 795 810 832 840 886 941 974 976 1000 1005 1033 1039 1070 1071 1091 1135 1150 1174 1213 1249 1306 1341 1359 1372 1382 1587 2466 2560 2641 2960 3000 3007 3117 3132 3145", "to_the_nearest_spectators_Å": ["O23–H(l) 2.51", "O23–H(l) 2.94"], "structure_Å": "Mo1 0.00 0.00 2.02; C2 -3.02 -1.67 1.84; H3 -4.15 -1.74 1.91; H4 -2.60 -2.47 2.45; C5 -2.53 -0.31 2.08; H6 -1.82 -0.21 2.97; C7 -3.46 0.86 1.97; H8 -4.54 0.55 2.08; H9 -3.26 1.66 2.69; C10 1.32 -0.59 3.77; H11 1.08 -1.44 4.40; C12 2.11 -0.62 2.57; H13 2.61 -1.52 2.19; C14 2.28 0.72 2.01; H15 3.64 1.10 1.75; C16 1.52 1.55 2.93; H17 1.37 2.62 2.80; C18 0.96 0.78 3.98; H19 0.37 1.17 4.81; C20 -0.88 2.01 1.44; O21 -0.74 3.18 2.04; C22 -0.14 -2.18 1.38; O23 -0.23 -3.32 2.06; Mo(s) 1.38 -1.43 -0.02; Mo(s) 0.58 1.17 -0.17; Mo(s) -1.60 -1.36 0.08; Mo(s) -2.26 1.16 0.12; Mo(s) -4.23 -1.44 -0.17; Mo(s) -5.00 1.19 0.01; Mo(s) 3.21 1.14 -0.02; Mo(s) -0.46 3.66 0.00; Mo(s) -0.41 -3.93 0.03; H(l) 1.72 -4.86 2.43; H(l) -1.73 -5.77 2.69"}}, "doubts": ["Some of these results are doubtful; see the notes after them."], "notes_on_the_results": {"doubts": ["On PET-MAD 6 of 56 starts of Mo(CH2CHCH2)Cp(CO)2* broke up, so it may split where it reaches the slab, as most of those starts put it in a ready hole in the layer. Its state is only the lowest that stayed whole.", "On PET-MAD 19 of 112 starts of Mo(CH2CHCH2)Cp(CO)2* on the clean face broke up, so it may split as it lands. Its state is only the lowest that stayed whole."]}, "run_times": ["a search for a fragment's layers with the learned potential PET-MAD (190 atoms): 2,971 s on 16 vCPUs (AMD EPYC).", "anneals by molecular dynamics, and relaxations with a learned potential, and not DFT (120 atoms): 97 s on one shared H100.", "relaxations with a learned potential, and not DFT (120 atoms): 1 s on one shared H100.", "rev-vdW-DF2 relaxation of a slab in our DFT code, 4 runs (120 atoms): 166 to 228 s each on 16 vCPUs (AMD EPYC).", "rev-vdW-DF2 single point on a slab in our DFT code, with a search for lower electronic states, 2 runs (120 atoms): 59 to 611 s each on 16 vCPUs (AMD EPYC).", "a search for a fragment's poses with the learned potential PET-MAD (123 atoms): 1,533 s on 16 vCPUs (AMD EPYC).", "a search for a step's saddles with the learned potential PET-MAD, 2 runs (123 to 143 atoms): 1,959 to 3,915 s each on 16 vCPUs (AMD EPYC).", "a search for a fragment's poses among spectators with the learned potential PET-MAD (143 atoms): 2,875 s on 16 vCPUs (Intel Xeon).", "rev-vdW-DF2 search for a saddle and its ends in our DFT code, with the learned potential PET-MAD choosing the steps (143 atoms): 3,114 s on 16 vCPUs (Intel Xeon).", "r²SCAN+rVV10 single point on a slab in our DFT code, with a search for lower electronic states, 2 runs (120 to 143 atoms): 259 to 379 s each on 16 vCPUs (AMD EPYC).", "optB88-vdW single point on a slab in our DFT code, with a search for lower electronic states, 2 runs (120 to 143 atoms): 110 to 200 s each on 16 vCPUs (AMD EPYC).", "RPBE single point on a slab in our DFT code, with a search for lower electronic states, 2 runs (120 to 143 atoms): 79 to 134 s each on 16 vCPUs (AMD EPYC).", "a run of our DFT code that needed more memory (143 atoms): 405 s on 16 vCPUs (Intel Xeon).", "rev-vdW-DF2 single point on a slab in our DFT code, with a search for lower electronic states (143 atoms): 875 s on 32 vCPUs (Intel Xeon).", "rev-vdW-DF2 force constants of an adsorbate by finite differences in our DFT code, 4 runs (143 atoms): 1,137 to 3,230 s each on 16 vCPUs (AMD EPYC, Intel Xeon)."]}